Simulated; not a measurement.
{"formula": "Sc2HgTl", "space_group": "Fm-3m", "property": "optical response and colour of a metal", "method": {"name": "r²SCAN", "program": "dft", "known_error": "In our tests on 21 metals, its reflectance near 633 nm missed the measured one by 4 percentage points in the median, but by 19 to 28 in copper, TiN and AuAl₂, and in an earlier test by 38 in VN."}, "notes": ["The spectrum is that of independent particles, without local fields or spin–orbit coupling. The free electrons' damping isn't calculated, but taken as 0.1 eV. The transitions between bands are smeared by 0.1 eV, and their lifetimes, which would smooth peaks and dips, are left out.", "A reflectance is a flat surface's at normal incidence, and the colour is that of its mirror reflection in daylight. They and ε are means over polarisations. The film is free-standing and has that mean ε, and the sunlight is AM1.5G. The sphere is far smaller than the wavelength, and a value for a range is a mean over photon energy. The dip is the lowest clear local minimum from 390 to 750 nm, and its place is only rough.", "These are the figures of the magnetic order that is given, and can change much with that order. The plasma energy and colour can be far off if the moments are false.", "The lowest plasmon is taken as the first energy at which ε₁ rises through zero with an ε₂ under 2, or under 5 if that zero is sharp. The strongest peak of energy loss can lie far higher."], "caution": "The crystal's structure or ground state is in some doubt; see the notes after the results.", "structure": {"cell": {"a": 7.077}, "sites": [["Sc", "8c", 0.25, 0.25, 0.25], ["Hg", "4a", 0, 0, 0], ["Tl", "4b", 0.5, 0.5, 0.5]], "relaxed_in": "r²SCAN", "starting_structure": "a calculated one from the Materials Project"}, "values": {"unscreened_plasma_energy_of_free_electrons_eV": 3.94, "lowest_plasmon_eV": 6.9, "interband_onset_eV": null, "reflectance_percent": {"450 nm": 53, "550 nm": 51, "633 nm": 51, "650 nm": 50}, "permittivity_at_633_nm": {"ε1": 2.5, "ε2": 19}, "dip_in_reflectance": {"wavelength_nm": 690, "reflectance_percent": 50}, "interband_ε2": {"0.5 eV": 55, "0.75 eV": 28, "1 eV": 32, "1.25 eV": 24, "1.5 eV": 20, "2 eV": 19, "3 eV": 12, "5 eV": 13}, "colour_CIELAB": {"L*": 77, "a*": -1, "b*": -2, "C*": 2}, "sunlight_absorbed_by_an_opaque_piece_percent": 45, "daylight_through_a_10_nm_film_percent": 24, "absorption_of_a_small_sphere_in_water_um2_per_um3": {"400 to 700 nm": 16, "700 to 1350 nm": 6.2}, "mean_interband_ε2_from_800_to_2500_nm": 29}, "ground_state": {"method": "r²SCAN", "program": "dft", "energy_above_hull_meV_per_atom": 2, "magnetic_order": "ferromagnetic"}, "notes_on_the_results": {"notes": ["The mean ε₁ first rises through zero at 1.50 eV, but with an ε₂ of 20 that is too damped to count as a plasmon. The lowest zero that is sharp, or has little loss, is the plasmon at 6.90 eV.", "Up to 8 eV, the mean ε₂ of the transitions between bands has local peaks of 64 at 0.4 eV, 15 at 4.7 eV and 4.9 at 7.4 eV. It is already over 1 at 0.3 eV, the lowest energy that is looked at, so no onset is given. A clear window, in which it stays under 1 just above the plasmon, is looked for only where the plasmon lies under 5 eV.", "Between 0.5 and 5 eV, a small sphere of it in water absorbs with its most prominent peak at 3.52 eV, where its cross-section for each volume is 39 μm² per μm³ and ε is −0.45 + 8.5i. The sphere's plasmon needs ε₁ near −3.5 and a small ε₂.", "The remaining notes are on the crystal's structure and ground state.", "DFT often gives a metal weak moments that the real one lacks, so this one's may not be real.", "Spin–orbit coupling takes the ground state's density of states at the Fermi level from 0.53 to 0.64 per eV per atom."]}, "run_times": {"this_property": ["r²SCAN single point with independent-particle optics (4 atoms, 14×14×14 k-mesh, 65 bands, k·p interpolation between the k-points, spin-polarised): 96 s on 4 vCPUs (Intel Xeon)."]}}